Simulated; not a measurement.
{"material": "amorphous SiO₂/largely crystalline HfO₂ with an oxide layer of 75% Tl and 25% Sc", "family": "dipole layers between amorphous silica and largely crystalline hafnia", "design": {"dopant": "Sc", "codopant": "Tl", "share": 75}, "added_cations_1e14_per_cm2": {"Sc": 1.81, "Tl": 5.44}, "method": "Learned potentials made this structure. NEP89 quenched the two films, and PET-MAD relaxed them, and then, with every mass set to 25 u, melted the middle of the stack at 5000 K, held it at 3200 K for 4.5 ps, cooled it to 1400 K in 9 ps and then to 100 K, and relaxed it. r²SCAN at 500 eV (PAW, Γ point, dipole correction) then relaxed it for up to 12 steps, towards 0.12 eV/Å. Atoms tagged 0 stayed where the potentials put them, and those tagged 2 moved as one body. The undoped stacks' and crystalline oxides' values were calculated beforehand in the DFT code, with the same PAW files. A threshold shift is the vacuum step of a blank, which is the same stack with a layer of HfO₂, less this stack's.", "check_against_measurements": "This method missed its check: for six elements, differences between mean shifts were 0.32 V off, where 0.25 was allowed and predicting no change gives 0.44. That supports a large change's direction, and not its size. The other quantities are unchecked. Measured with Sc alone, in other stacks: −0.05 V for a whole film of its oxide, with fixed charge taken out (Adachi et al., ECS Transactions 11(4), 157, 2007). No measured shift was compared for Tl.", "limits": "There is no silicon channel, gate metal or fixed charge, and the layer was put at the interface by hand. The potentials have no explicit long-range electrostatics. PET-MAD's energies favour large dipoles more than r²SCAN's do, so it probably exaggerates differences between layers. The slab's free faces can set its gap. The melt's height is fixed by an assumed volume for each oxide, which the added thickness mostly repeats.", "note": "This is one small glass. Its step scatters from glass to glass by 0.6 to 1.2 V, depending on the layer, so only the mean of many is a prediction. A state's shares are as the DFT code divides it among the atoms, and another division would give other shares.", "zero_of_the_shifts": "The blank only adds HfO₂ to HfO₂, which should shift nothing, yet its vacuum step lies 0.26 ± 0.05 V from that of the stack with no layer, for an unknown cause. So the zero of these shifts is unsure by about that much, and those from the blank were mostly more negative than the measured ones.", "threshold_shift_of_all_cells_V": {"mean": -1.043, "standard_error": 0.072, "cells": 125, "mean_from_the_stack_with_no_layer": -0.776}, "r2SCAN": {"vacuum_step_hafnia_less_silica_eV": -0.951, "slab_gap_eV": 3.408, "highest_filled_state_shares": {"O": 0.58, "Si": 0.03, "Hf": 0.0, "Tl": 0.38, "Sc": 0.01}, "lowest_empty_state_shares": {"O": 0.38, "Si": 0.01, "Hf": 0.06, "Tl": 0.45, "Sc": 0.1}, "threshold_shift_V": -0.414, "largest_force_left_eV_per_angstrom": 0.08, "dopants": {"Sc": {"effective_coordination_number": 4.82, "oxygen_bond_angstrom": 2.077, "share_of_its_oxygens_on_Si": 0.27, "share_of_its_oxygens_on_Hf": 0.82}, "Tl": {"effective_coordination_number": 4.41, "oxygen_bond_angstrom": 2.748, "share_of_its_oxygens_on_Si": 0.73, "share_of_its_oxygens_on_Hf": 0.35}}, "Si_O_Si_bridges": 43, "oxygens_on_one_Si": 10, "O_O_bonds": 0}, "structure_from_the_learned_potentials": {"cell_angstrom": [10.5, 10.5, 29.0], "elements": "O O O O O Si Si O Si Si Si Si O O O O O O Si O O O Si O Si Si O Si Si O O O O O O Si O O O O Si O O O O Si Si Si O O O Si Si Si O O O O O O O Si O O O Si O O Si Si O O Hf O O O Hf Hf O O O O Hf O O Hf O O Hf O Hf O O O Hf O O O O O Hf Hf O O O O O O O Hf O O O O O O O Hf Hf Hf Hf O O O O O Hf O O Hf Hf O O Hf Hf O O Hf Hf O Hf Hf O O O Tl O Tl Tl Sc O O Tl O Tl Sc O Tl", "tags": "00011101110100101100001110110011101000110001010010101100001001111000111112211211212111211122221112222112222221121112112221112222221211211211122111111111111111", "positions_angstrom": [[0.65, 7.372, 8.617], [7.923, 1.244, 8.846], [8.606, 9.774, 5.833], [1.97, 3.487, 13.038], [1.185, 1.506, 11.462], [7.723, 6.733, 10.02], [7.054, 9.508, 6.275], [6.305, 6.945, 10.767], [8.103, 2.832, 9.184], [5.166, 6.018, 11.517], [3.577, 5.791, 7.208], [3.213, 1.486, 15.262], [9.646, 9.429, 8.14], [1.666, 3.479, 5.281], [8.809, 7.922, 10.099], [0.365, 2.667, 7.379], [1.538, 6.006, 13.666], [4.474, 4.915, 10.476], [6.63, 6.561, 7.011], [2.725, 1.775, 6.902], [2.504, 6.864, 6.609], [7.392, 6.573, 8.455], [1.211, 2.041, 13.032], [10.256, 4.608, 12.324], [6.44, 3.488, 11.609], [6.426, 0.661, 8.583], [5.796, 0.409, 10.021], [9.066, 4.137, 11.396], [10.016, 9.482, 6.572], [9.395, 3.806, 5.508], [9.388, 3.097, 10.16], [8.429, 5.439, 10.687], [5.423, 10.429, 12.637], [0.58, 0.2, 6.389], [5.364, 2.327, 11.863], [1.262, 1.297, 7.392], [8.175, 3.65, 7.821], [7.003, 2.709, 5.582], [6.786, 3.356, 10.009], [2.647, 2.976, 9.761], [0.353, 3.848, 6.232], [1.536, 0.612, 8.821], [5.041, 6.431, 7.299], [3.463, 0.671, 10.817], [3.737, 4.37, 6.462], [4.368, 9.268, 16.415], [5.783, 1.675, 5.891], [3.136, 2.977, 5.897], [7.939, 3.322, 12.31], [4.432, 2.27, 5.164], [2.093, 1.152, 14.107], [7.929, 3.869, 6.234], [2.976, 4.574, 9.993], [2.181, 1.446, 10.173], [6.676, 9.743, 7.848], [6.801, 7.912, 6.106], [5.627, 1.62, 7.525], [6.175, 0.134, 5.449], [4.135, 6.899, 12.28], [0.434, 5.36, 6.849], [0.163, 8.031, 6.156], [10.188, 8.495, 9.396], [0.568, 9.132, 10.544], [6.009, 4.868, 12.35], [3.386, 0.092, 16.142], [0.928, 6.899, 7.062], [2.892, 5.455, 8.639], [7.207, 5.324, 6.124], [5.0, 0.805, 11.375], [1.346, 4.923, 12.53], [1.911, 5.217, 11.029], [3.388, 8.004, 16.374], [10.007, 2.292, 18.288], [1.45, 0.063, 21.823], [10.194, 8.168, 23.833], [10.159, 2.088, 16.32], [6.732, 7.689, 18.584], [3.197, 1.48, 22.307], [3.195, 9.232, 19.724], [8.371, 1.079, 18.193], [6.698, 0.11, 23.778], [3.268, 1.232, 20.149], [10.195, 6.728, 22.31], [8.455, 8.89, 18.184], [5.046, 6.515, 18.226], [8.455, 4.989, 19.611], [4.945, 7.843, 22.02], [3.203, 6.431, 20.157], [1.441, 10.371, 19.685], [1.456, 1.417, 18.323], [4.946, 9.316, 23.408], [8.457, 5.314, 21.824], [3.196, 0.11, 23.78], [8.443, 7.84, 22.022], [3.346, 2.356, 18.305], [3.011, 3.972, 19.46], [10.414, 3.966, 19.468], [6.692, 8.169, 23.836], [4.946, 2.594, 22.016], [6.698, 5.359, 23.779], [4.946, 4.066, 23.407], [1.46, 5.237, 19.771], [6.733, 6.434, 20.172], [10.199, 5.359, 23.783], [3.196, 5.361, 23.781], [3.197, 8.17, 23.834], [8.457, 0.063, 21.824], [1.448, 5.313, 21.824], [10.198, 0.108, 23.781], [10.144, 7.794, 18.657], [10.12, 1.193, 20.129], [8.447, 2.592, 22.021], [8.038, 0.498, 14.156], [10.174, 9.176, 20.097], [5.612, 9.401, 15.402], [1.446, 7.841, 22.023], [8.431, 6.432, 18.213], [6.127, 0.536, 14.464], [3.195, 6.731, 22.309], [6.694, 6.73, 22.31], [1.447, 9.316, 23.409], [2.852, 2.657, 16.318], [6.69, 1.21, 20.114], [5.102, 9.104, 17.91], [4.951, 0.067, 21.823], [10.198, 2.919, 23.831], [8.447, 9.314, 23.409], [6.695, 2.92, 23.832], [1.449, 2.591, 22.019], [1.449, 4.065, 23.408], [8.396, 10.311, 19.744], [3.199, 2.919, 23.833], [4.982, 1.178, 18.165], [4.951, 5.071, 19.591], [6.696, 1.482, 22.308], [10.17, 6.445, 20.207], [6.915, 2.16, 15.993], [8.45, 4.065, 23.408], [4.938, 10.353, 19.708], [5.004, 3.691, 17.972], [6.722, 2.445, 18.21], [10.198, 1.478, 22.307], [4.948, 5.316, 21.822], [8.417, 3.635, 18.03], [1.326, 6.451, 18.18], [5.198, 4.291, 15.394], [10.2, 2.037, 13.492], [2.636, 8.158, 13.56], [0.446, 10.063, 15.792], [3.067, 7.681, 18.376], [4.594, 1.87, 14.552], [6.626, 9.132, 19.979], [1.088, 4.9, 15.809], [6.689, 3.936, 19.791], [9.144, 0.152, 11.666], [8.773, 2.122, 14.951], [1.197, 9.029, 18.103], [2.899, 8.337, 10.088]]}, "structure_after_r2SCAN": {"cell_angstrom": [10.5, 10.5, 29.0], "elements": "O O O O O Si Si O Si Si Si Si O O O O O O Si O O O Si O Si Si O Si Si O O O O O O Si O O O O Si O O O O Si Si Si O O O Si Si Si O O O O O O O Si O O O Si O O Si Si O O Hf O O O Hf Hf O O O O Hf O O Hf O O Hf O Hf O O O Hf O O O O O Hf Hf O O O O O O O Hf O O O O O O O Hf Hf Hf Hf O O O O O Hf O O Hf Hf O O Hf Hf O O Hf Hf O Hf Hf O O O Tl O Tl Tl Sc O O Tl O Tl Sc O Tl", "tags": "00011101110100101100001110110011101000110001010010101100001001111000111112211211212111211122221112222112222221121112112221112222221211211211122111111111111111", "positions_angstrom": [[0.65, 7.372, 8.617], [7.923, 1.244, 8.846], [8.606, 9.774, 5.833], [1.853, 3.236, 13.012], [1.012, 1.463, 11.308], [7.712, 6.72, 10.021], [7.054, 9.508, 6.275], [6.287, 6.921, 10.755], [8.078, 2.835, 9.184], [5.128, 5.995, 11.471], [3.577, 5.791, 7.208], [2.874, 1.02, 15.048], [9.646, 9.429, 8.14], [1.666, 3.479, 5.281], [8.807, 7.903, 10.097], [0.365, 2.667, 7.379], [1.599, 5.714, 13.744], [4.484, 4.852, 10.433], [6.63, 6.561, 7.011], [2.725, 1.775, 6.902], [2.504, 6.864, 6.609], [7.392, 6.573, 8.455], [0.992, 1.849, 12.901], [10.225, 4.566, 12.33], [6.381, 3.476, 11.604], [6.426, 0.661, 8.583], [5.726, 0.439, 9.982], [9.021, 4.114, 11.413], [10.016, 9.482, 6.572], [9.395, 3.806, 5.508], [9.35, 3.1, 10.166], [8.404, 5.429, 10.708], [5.335, 10.267, 12.496], [0.58, 0.2, 6.389], [5.348, 2.28, 11.9], [1.262, 1.297, 7.392], [8.175, 3.65, 7.821], [7.003, 2.709, 5.582], [6.748, 3.334, 10.007], [2.638, 2.951, 9.712], [0.353, 3.848, 6.232], [1.536, 0.612, 8.821], [5.041, 6.431, 7.299], [3.389, 0.699, 10.851], [3.737, 4.37, 6.462], [4.037, 8.801, 16.138], [5.783, 1.675, 5.891], [3.136, 2.977, 5.897], [7.873, 3.318, 12.318], [4.432, 2.27, 5.164], [1.762, 0.775, 13.872], [7.929, 3.869, 6.234], [2.973, 4.535, 9.97], [2.132, 1.445, 10.146], [6.676, 9.743, 7.848], [6.801, 7.912, 6.106], [5.627, 1.62, 7.525], [6.175, 0.134, 5.449], [4.05, 6.886, 12.153], [0.434, 5.36, 6.849], [0.163, 8.031, 6.156], [10.187, 8.486, 9.394], [0.553, 9.119, 10.55], [5.938, 4.854, 12.346], [3.026, -0.387, 15.905], [0.928, 6.899, 7.062], [2.892, 5.455, 8.639], [7.207, 5.324, 6.124], [4.939, 0.786, 11.351], [1.338, 4.728, 12.54], [1.92, 5.086, 11.064], [3.071, 7.528, 16.038], [9.612, 1.712, 18.045], [1.037, -0.548, 21.526], [9.782, 7.557, 23.536], [9.808, 1.525, 16.084], [6.326, 7.114, 18.29], [2.785, 0.869, 22.01], [2.795, 8.649, 19.394], [7.963, 0.516, 17.918], [6.286, -0.501, 23.481], [2.87, 0.634, 19.861], [9.783, 6.117, 22.013], [8.044, 8.321, 17.878], [4.638, 5.949, 17.914], [8.061, 4.424, 19.319], [4.533, 7.232, 21.723], [2.795, 5.865, 19.846], [1.035, 9.771, 19.382], [1.058, 0.836, 18.062], [4.534, 8.705, 23.111], [8.045, 4.704, 21.527], [2.784, -0.5, 23.483], [8.031, 7.23, 21.725], [2.941, 1.785, 18.053], [2.596, 3.4, 19.187], [10.033, 3.391, 19.183], [6.28, 7.558, 23.539], [4.534, 1.983, 21.719], [6.285, 4.748, 23.482], [4.534, 3.455, 23.11], [1.062, 4.676, 19.474], [6.318, 5.848, 19.87], [9.787, 4.748, 23.486], [2.784, 4.75, 23.484], [2.785, 7.56, 23.537], [8.045, -0.548, 21.527], [1.036, 4.702, 21.527], [9.786, -0.502, 23.484], [9.732, 7.225, 18.344], [9.71, 0.59, 19.842], [8.034, 1.981, 21.724], [7.834, 0.216, 13.977], [9.766, 8.579, 19.792], [5.316, 9.013, 15.182], [1.033, 7.23, 21.726], [8.016, 5.855, 17.911], [5.91, 0.213, 14.394], [2.782, 6.12, 22.012], [6.282, 6.119, 22.013], [1.034, 8.705, 23.112], [2.441, 2.176, 16.098], [6.284, 0.62, 19.834], [4.734, 8.562, 17.632], [4.539, -0.544, 21.526], [9.786, 2.308, 23.534], [8.034, 8.704, 23.112], [6.282, 2.309, 23.536], [1.037, 1.98, 21.723], [1.036, 3.454, 23.112], [7.983, 9.722, 19.446], [2.786, 2.308, 23.536], [4.598, 0.627, 17.887], [4.541, 4.515, 19.299], [6.283, 0.871, 22.011], [9.766, 5.866, 19.897], [6.578, 1.74, 15.762], [8.037, 3.454, 23.111], [4.544, 9.776, 19.417], [4.602, 3.138, 17.717], [6.323, 1.905, 17.97], [9.785, 0.867, 22.01], [4.535, 4.705, 21.525], [8.035, 3.074, 17.763], [0.934, 5.87, 17.85], [4.645, 3.94, 15.19], [9.976, 1.947, 13.332], [2.35, 7.94, 13.427], [-0.035, 9.609, 15.447], [2.66, 7.134, 18.026], [4.27, 1.431, 14.398], [6.226, 8.54, 19.698], [0.595, 4.4, 15.601], [6.294, 3.364, 19.519], [8.926, 0.015, 11.542], [8.482, 1.875, 14.731], [0.783, 8.45, 17.786], [2.938, 8.382, 10.07]]}, "run_times": ["melt and quench of 2 cells with the learned potential PET-MAD, 64 runs (158 atoms): 2,250 to 5,019 s each on 4 vCPUs (AMD EPYC, Intel Xeon).", "r²SCAN relaxation, 125 runs (158 atoms): 89 to 966 s each on 16 vCPUs (AMD EPYC, Intel Xeon).", "HSE06 single point, 4 runs (158 atoms): 521 to 695 s each on 16 vCPUs (AMD EPYC, Intel Xeon)."]}